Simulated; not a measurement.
{"formula": "MgIn", "space_group": "I4_1/amd", "property": "orbital make-up of the electronic states", "method": {"name": "r²SCAN, with Löwdin's projections of the states", "program": "our DFT code", "known_error": "In our tests on 61 crystals, our DFT code and VASP agreed within 0.05 eV on a centre and 1 point on a share nine times in ten, but another choice of orbitals often changes a share by 10 to 60% of itself, and typically moves a centre by 0.1 eV, or by 0.3 for an early metal's d and 0.7 for a metal's p."}, "notes": ["Our DFT code projects the states on free atoms' orbitals, made orthogonal by Löwdin's method, and our own script averages over energy, so counts and shares are approximate.", "A shell's centre is the mean energy of the middle 80% of its filled states, over all its element's atoms, and its marks are the means around their 10% and 90% points. Its count includes its share of the bonds, so a formally empty shell has one too.", "Energies are from the Fermi level, and states are counted down to −17 eV. A shell may have gaps between its marks, so its centre is a mean and needn't be a level. Weight in a distant band can pull a mark far out, and the centre too.", "Densities of states are of both spins, and are converged to about 5%, except beside narrow peaks and in dips. Those at the Fermi level are averaged over about 0.1 eV, so beside a steep edge they take in its tail.", "The rest of the states lies in shells that aren't named, such as most elements' outer s, or in no orbital, as between the atoms. Most metals' empty p shells aren't projected on, so their neighbours' counts and shares take in part of that weight.", "These states are calculated without spin–orbit coupling, which would split In 5p."], "caution": "The crystal's structure or ground state is in some doubt; see the notes after the results.", "values": {"filled_shells": {"In 5s": {"electrons_per_atom": 1.5, "centre_eV": -5.28, "lower_mark_eV": -8.3, "upper_mark_eV": -1.3}, "In 5p": {"electrons_per_atom": 2.7, "centre_eV": -3.02, "lower_mark_eV": -6.7, "upper_mark_eV": -0.6}}, "states_at_the_fermi_level_per_eV_per_atom": 0.38, "mean_states_per_eV_per_atom_in_ranges_from_the_fermi_level": {"−1.5 to 0 eV": 0.37, "−0.3 to 0 eV": 0.37, "0 to 0.3 eV": 0.38, "0 to 1.5 eV": 0.39}, "shares_at_the_fermi_level_percent": {"In 5p": 61, "In 5s": 13, "the rest": 27}, "states_at_the_fermi_level_per_eV_per_atom_of_its_element": {"In 5s": 0.095, "In 5p": 0.46}}, "structure": {"origin_choice": 2, "cell": {"a": 4.43, "c": 9.372}, "sites": [["Mg", "4a", 0, 0.75, 0.125], ["In", "4b", 0, 0.25, 0.375]], "relaxed_in": "r²SCAN", "starting_structure": "a calculated one from the Alexandria database"}, "ground_state": {"method": "r²SCAN", "program": "our DFT code", "energy_above_hull_meV_per_atom": 21, "magnetic_order": "none"}, "notes_on_the_results": {"notes": ["Within 1.5 eV of the Fermi level the density of states, per eV and atom and averaged over about 0.1 eV, is highest (0.42) at the upper end of that range. Within 1.5 eV of the Fermi level it is lowest (0.33) at −0.40 eV.", "The remaining notes are on the crystal's structure and ground state.", "The crystal lies 21 meV per atom above another structure of this formula, a measured one (COD 1538230) in space group P4/mmm."]}, "run_times": {"this_property": ["Our DFT code, r²SCAN single point with density of states (4 atoms, 9×9×9 k-mesh, 16×16×16 k-mesh for the density of states): 31 s on 4 vCPUs (Intel Xeon)."]}}